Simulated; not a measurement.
{"series": "XPS lines: A vacancy of O, in a stack of amorphous HfO₂ between TiN(001) electrodes, by its depth", "what_changes": "its depth. The atom with the hole differs too, as each member says", "about": "These values are gathered from the members' own records, and the series may have further members that aren't given here. A pair of members is compared in the methods that have both. The methods disagree on it if two put it in opposite orders, each by more than any stated margin, and it's otherwise too close to tell if one is within that margin. Signs are counted likewise. A percentage is null where the mean size is within the margin. Agreement between methods doesn't show that they're right.", "quantities": [{"quantity": "the change that the defect makes in an atom's Hf 4f binding energy, in eV", "methods_and_checks": ["XPS binding energies by ΔSCF in VASP 6.6.1, with plane waves to 420 eV and PAW potentials, in the meta-GGA r²SCAN, the meta-GGA LAK and the GGA PBEsol, each self-consistent. A binding energy is the total energy with one core electron taken from one atom, less the ground state's, with the atoms held. The valence electrons relax about the hole. The hole is spherical and has no spin, and the other core electrons are frozen, so there are no multiplets, spin–orbit splittings, satellites or widths. The structures were relaxed beforehand in our DFT code's r²SCAN. The runs have the one k-point (¼, ¼, 0), 0.2 eV of Gaussian smearing and no spin. The electron goes to the Fermi level, so the cell stays neutral. The hole's periodic images are removed by this study's own model of a Gaussian charge between grounded plates, with the oxide's calculated optical permittivity. The metal's electrons screen the hole, partly on its own atom, whose gain is counted in the bands within about 1 eV of the Fermi level. Holes are made only in the metal and within about 5.5 Å of it, since in so small a cell a further one and its images can pull the oxide's conduction band down to the Fermi level. The defect has the lowest form that a search found near its site, from starts that were built by rule or proposed by learned potentials. It's named as it was built, and its bonds show what it became. Only a few of the added and near atoms have a hole. Most near ones were picked for a bond to an added atom or for the largest change of their potential in our DFT code, so they aren't typical. The Fermi level sets its charge. Its own images are removed by that model too, with the static permittivity and a charge that is fitted to the far atoms' levels. Each binding energy is calculated as a difference from the same line in a gas. A shift uses no measured value. Against measurements, this study's HSE06 values (r²SCAN's at metals) were off on average by 0.32 eV (28.4%) in 55 shifts of atoms at interfaces or defects (with the right sign in 50 of the 51 of 0.3 eV or more), 0.33 eV (12.1%) in 16 shifts between layers (with the right sign in 16 of the 16 of 0.3 eV or more) and 0.42 eV (42% of a typical shift of 1 eV) in 38 lines counted from another element's or from a metal's Fermi level. Our marks are 25% with nine right signs in ten for each of the first two groups, and 0.5 eV for the third. By those, the first misses. Without GeO₂'s values, whose miss led us to change Ge's PAW file, the first group was 0.29 eV (26.6%) off, and the first misses. 49 more measured values have no calculated one. A measured peak's assignment to a bonding is itself often inferred, and some were measured on another shell, as Ga's and Ge's 3d. As a test of the frozen core, HSE06's shifts between gas molecules were set against all-electron ΔSCF in PySCF: Hf 4f was, on average over 3 shifts, 0.29 eV (21%) too large. Each value is one atom's, in one small model, and atoms of one bonding differ by a few tenths of an eV in a glass. The core is frozen but for the hole."], "members": [{"member": "a vacancy of O (built at O150), 2.0 Å into the amorphous HfO₂ from the electrode's outer plane at interface 1: Hf281, 1.8 Å from the defect's centre, with bonds to five O and one N", "note": "In PBEsol the hole on Hf281 with the defect takes much of an electron from the metal, so its line is a well-screened state's, up to about 1 eV under the poorly screened one. In r²SCAN and LAK the hole on Hf281 in the clean stack takes much of an electron from the metal, so its line is a well-screened state's, up to about 1 eV under the poorly screened one.", "r²SCAN": -0.86, "LAK": -0.9, "PBEsol": -0.69}, {"member": "a vacancy of O (built at O267), 4.3 Å into the amorphous HfO₂ from the electrode's outer plane at interface 2: Hf256, 2.3 Å from the defect's centre, with bonds to seven O", "note": "In r²SCAN, LAK and PBEsol the hole on Hf256 with the defect takes much of an electron from the metal, so its line is a well-screened state's, up to about 1 eV under the poorly screened one. In r²SCAN, LAK and PBEsol the hole on Hf256 in the clean stack takes much of an electron from the metal, so its line is a well-screened state's, up to about 1 eV under the poorly screened one.", "r²SCAN": -0.27, "LAK": -0.25, "PBEsol": -0.27}], "agreement": {"margin": 0.1, "all methods": {"on_each_member's_sign": {"agree": 2, "disagree": 0}, "on_each_pair's_order": {"agree": 1, "disagree": 0}}, "LAK against r²SCAN": {"on_each_member's_sign": {"agree": 2, "disagree": 0}, "on_each_pair's_order": {"agree": 1, "disagree": 0}, "mean_difference": -0.01, "mean_absolute_difference_as_percent_of_the_mean_size": 5.3, "mean_absolute_difference_in_changes_between_members_as_percent_of_their_mean_size": 10.2}, "PBEsol against r²SCAN": {"on_each_member's_sign": {"agree": 2, "disagree": 0}, "on_each_pair's_order": {"agree": 1, "disagree": 0}, "mean_difference": 0.085, "mean_absolute_difference_as_percent_of_the_mean_size": 15.0, "mean_absolute_difference_in_changes_between_members_as_percent_of_their_mean_size": 28.8}}}, {"quantity": "the change that the defect makes in an atom's O 1s binding energy, in eV", "methods_and_checks": ["XPS binding energies by ΔSCF in VASP 6.6.1, with plane waves to 420 eV and PAW potentials, in the meta-GGA r²SCAN, the meta-GGA LAK and the GGA PBEsol, each self-consistent. A binding energy is the total energy with one core electron taken from one atom, less the ground state's, with the atoms held. The valence electrons relax about the hole. The hole is spherical and has no spin, and the other core electrons are frozen, so there are no multiplets, spin–orbit splittings, satellites or widths. The structures were relaxed beforehand in our DFT code's r²SCAN. The runs have the one k-point (¼, ¼, 0), 0.2 eV of Gaussian smearing and no spin. The electron goes to the Fermi level, so the cell stays neutral. The hole's periodic images are removed by this study's own model of a Gaussian charge between grounded plates, with the oxide's calculated optical permittivity. The metal's electrons screen the hole, partly on its own atom, whose gain is counted in the bands within about 1 eV of the Fermi level. Holes are made only in the metal and within about 5.5 Å of it, since in so small a cell a further one and its images can pull the oxide's conduction band down to the Fermi level. The defect has the lowest form that a search found near its site, from starts that were built by rule or proposed by learned potentials. It's named as it was built, and its bonds show what it became. Only a few of the added and near atoms have a hole. Most near ones were picked for a bond to an added atom or for the largest change of their potential in our DFT code, so they aren't typical. The Fermi level sets its charge. Its own images are removed by that model too, with the static permittivity and a charge that is fitted to the far atoms' levels. Each binding energy is calculated as a difference from the same line in a gas, and put on an absolute scale by the measured O 1s at 539.9 eV in H₂O (as given in Huang, J. Chem. Theory Comput., 20, 7990, 2024). A shift uses no measured value. Against measurements, this study's HSE06 values (r²SCAN's at metals) were off on average by 0.32 eV (28.4%) in 55 shifts of atoms at interfaces or defects (with the right sign in 50 of the 51 of 0.3 eV or more), 0.33 eV (12.1%) in 16 shifts between layers (with the right sign in 16 of the 16 of 0.3 eV or more) and 0.42 eV (42% of a typical shift of 1 eV) in 38 lines counted from another element's or from a metal's Fermi level. Our marks are 25% with nine right signs in ten for each of the first two groups, and 0.5 eV for the third. By those, the first misses. Without GeO₂'s values, whose miss led us to change Ge's PAW file, the first group was 0.29 eV (26.6%) off, and the first misses. 49 more measured values have no calculated one. A measured peak's assignment to a bonding is itself often inferred, and some were measured on another shell, as Ga's and Ge's 3d. Of the shifts in the first two groups, O's 12 were 0.50 eV (32.1%) off. As a test of the frozen core, HSE06's shifts between gas molecules were set against all-electron ΔSCF in PySCF: O 1s was, on average over 15 shifts, 0.02 eV (1%) off. Each value is one atom's, in one small model, and atoms of one bonding differ by a few tenths of an eV in a glass. The core is frozen but for the hole."], "members": [{"member": "a vacancy of O (built at O150), 2.0 Å into the amorphous HfO₂ from the electrode's outer plane at interface 1: O153, 1.7 Å from the defect's centre, with bonds to three Hf", "r²SCAN": 0.65, "LAK": 0.58, "PBEsol": 0.7}, {"member": "a vacancy of O (built at O267), 4.3 Å into the amorphous HfO₂ from the electrode's outer plane at interface 2: O248, 2.6 Å from the defect's centre, with bonds to four Hf", "r²SCAN": 0.05, "LAK": 0.03, "PBEsol": 0.09}, {"member": "a vacancy of O (built at O267), 4.3 Å into the amorphous HfO₂ from the electrode's outer plane at interface 2: O259, 2.5 Å from the defect's centre, with bonds to three Hf and one Ti", "r²SCAN": 0.02, "LAK": 0.01, "PBEsol": 0.04}, {"member": "a vacancy of O (built at O261), 2.2 Å into the amorphous HfO₂ from the electrode's outer plane at interface 2: O154, 2.5 Å from the defect's centre, with bonds to three Hf", "note": "With the defect, N18 lies 2.8 Å from its own site in the clean stack; N18 has moved onto the site of O261; 4 bonds beyond the defect's own atoms have formed or broken, so the changes include a rearrangement of the stack.", "r²SCAN": -0.02, "PBEsol": 0.0}], "agreement": {"margin": 0.1, "all methods": {"on_each_member's_sign": {"agree": 1, "disagree": 0, "too_close_to_tell": 3}, "on_each_pair's_order": {"agree": 3, "disagree": 0, "too_close_to_tell": 3}}, "PBEsol against r²SCAN": {"on_each_member's_sign": {"agree": 1, "disagree": 0, "too_close_to_tell": 3}, "on_each_pair's_order": {"agree": 3, "disagree": 0, "too_close_to_tell": 3}, "mean_difference": 0.0325, "mean_absolute_difference_as_percent_of_the_mean_size": 17.6, "mean_absolute_difference_in_changes_between_members_as_percent_of_their_mean_size": 5.4}, "LAK against r²SCAN": {"on_each_member's_sign": {"agree": 1, "disagree": 0, "too_close_to_tell": 2}, "on_each_pair's_order": {"agree": 2, "disagree": 0, "too_close_to_tell": 1}, "mean_difference": -0.0333, "mean_absolute_difference_as_percent_of_the_mean_size": 13.9, "mean_absolute_difference_in_changes_between_members_as_percent_of_their_mean_size": 9.5}}}, {"quantity": "the change that the defect makes in an atom's Ti 2p binding energy, in eV", "methods_and_checks": ["XPS binding energies by ΔSCF in VASP 6.6.1, with plane waves to 420 eV and PAW potentials, in the meta-GGA r²SCAN, the meta-GGA LAK and the GGA PBEsol, each self-consistent. A binding energy is the total energy with one core electron taken from one atom, less the ground state's, with the atoms held. The valence electrons relax about the hole. The hole is spherical and has no spin, and the other core electrons are frozen, so there are no multiplets, spin–orbit splittings, satellites or widths. The structures were relaxed beforehand in our DFT code's r²SCAN. The runs have the one k-point (¼, ¼, 0), 0.2 eV of Gaussian smearing and no spin. The electron goes to the Fermi level, so the cell stays neutral. The hole's periodic images are removed by this study's own model of a Gaussian charge between grounded plates, with the oxide's calculated optical permittivity. The metal's electrons screen the hole, partly on its own atom, whose gain is counted in the bands within about 1 eV of the Fermi level. Holes are made only in the metal and within about 5.5 Å of it, since in so small a cell a further one and its images can pull the oxide's conduction band down to the Fermi level. The defect has the lowest form that a search found near its site, from starts that were built by rule or proposed by learned potentials. It's named as it was built, and its bonds show what it became. Only a few of the added and near atoms have a hole. Most near ones were picked for a bond to an added atom or for the largest change of their potential in our DFT code, so they aren't typical. The Fermi level sets its charge. Its own images are removed by that model too, with the static permittivity and a charge that is fitted to the far atoms' levels. Each binding energy is calculated as a difference from the same line in a gas, and put on an absolute scale by the measured Ti 2p₃/₂ at 465.4 eV in TiCl₄ (as given in Kahk, Faraday Discuss., 236, 364, 2022). A shift uses no measured value. Against measurements, this study's HSE06 values (r²SCAN's at metals) were off on average by 0.32 eV (28.4%) in 55 shifts of atoms at interfaces or defects (with the right sign in 50 of the 51 of 0.3 eV or more), 0.33 eV (12.1%) in 16 shifts between layers (with the right sign in 16 of the 16 of 0.3 eV or more) and 0.42 eV (42% of a typical shift of 1 eV) in 38 lines counted from another element's or from a metal's Fermi level. Our marks are 25% with nine right signs in ten for each of the first two groups, and 0.5 eV for the third. By those, the first misses. Without GeO₂'s values, whose miss led us to change Ge's PAW file, the first group was 0.29 eV (26.6%) off, and the first misses. 49 more measured values have no calculated one. A measured peak's assignment to a bonding is itself often inferred, and some were measured on another shell, as Ga's and Ge's 3d. As a test of the frozen core, HSE06's shifts between gas molecules were set against all-electron ΔSCF in PySCF: Ti 2p was, in one shift, 0.29 eV (7%) too large. Each value is one atom's, in one small model, and atoms of one bonding differ by a few tenths of an eV in a glass. The core is frozen but for the hole."], "members": [{"member": "a vacancy of O (built at O150), 2.0 Å into the amorphous HfO₂ from the electrode's outer plane at interface 1: Ti117, 2.1 Å from the defect's centre, with bonds to five N", "r²SCAN": -0.49, "LAK": -0.46, "PBEsol": -0.49}, {"member": "a vacancy of O (built at O261), 2.2 Å into the amorphous HfO₂ from the electrode's outer plane at interface 2: Ti12, 2.2 Å from the defect's centre, with bonds to five N", "note": "With the defect, N18 lies 2.8 Å from its own site in the clean stack; N18 has moved onto the site of O261; 4 bonds beyond the defect's own atoms have formed or broken, so the changes include a rearrangement of the stack.", "r²SCAN": -0.12, "LAK": -0.09, "PBEsol": -0.16}], "agreement": {"margin": 0.1, "all methods": {"on_each_member's_sign": {"agree": 1, "disagree": 0, "too_close_to_tell": 1}, "on_each_pair's_order": {"agree": 1, "disagree": 0}}, "LAK against r²SCAN": {"on_each_member's_sign": {"agree": 1, "disagree": 0, "too_close_to_tell": 1}, "on_each_pair's_order": {"agree": 1, "disagree": 0}, "mean_difference": 0.03, "mean_absolute_difference_as_percent_of_the_mean_size": 9.8, "mean_absolute_difference_in_changes_between_members_as_percent_of_their_mean_size": 0.0}, "PBEsol against r²SCAN": {"on_each_member's_sign": {"agree": 2, "disagree": 0}, "on_each_pair's_order": {"agree": 1, "disagree": 0}, "mean_difference": -0.02, "mean_absolute_difference_as_percent_of_the_mean_size": 6.6, "mean_absolute_difference_in_changes_between_members_as_percent_of_their_mean_size": 10.8}}}]}